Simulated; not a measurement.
{"formula": "In3AlO6", "space_group": "R-3", "property": "point defect", "of": {"defect": "In vacancy"}, "method": {"name": "r²SCAN supercell at one k-point, searched from several starting structures in PBEsol, corrected for its size, and set against HSE06's band edges", "program": "VASP 6.6.1, with our DFT code for the band edges and the permittivity, and pydefect 0.10.1 for the correction", "known_error": "This sort of defect wasn't checked systematically, but donors' levels deeper than 0.1 eV were 0.4 eV from measured ones on average, and anion vacancies' 0.6 eV, and localised holes were up to 0.8 eV too deep; formation energies were 0.5 eV off for Schottky and Frenkel pairs, nearly all in halides, and a like calculation of neutral oxygen vacancies was 0.8 eV off."}, "notes": ["Charges from +3 to −3 were calculated, in a supercell of 80 atoms whose images lie 10.5 Å apart. There, at one mean-value k-point, away from Γ, VASP relaxed 68 defect structures with PBEsol, and then, with r²SCAN, the best at each charge that the defect held. A relaxation stops, often at its first step in the second functional, once it is predicted to gain under 4 meV more in the first or 8 meV in the second, and that gain is counted. One that runs out of steps may have up to 50 meV left. The size correction (after Kumagai and Oba) uses a static permittivity of 10.0 to 11.1 by axis.", "At a charge of −1 or above, the vacancy's holes can bond the anions around it in many ways. So further starting structures brought those anions together, or moved one towards the empty site. The most promising new structures, if any, were also relaxed in r²SCAN, and count where it finds them clearly lower. A still lower one isn't ruled out.", "O₂ is taken as no richer than at 1000 K and 1 bar, and all else is at 0 K.", "The remaining notes are on the crystal's structure and ground state.", "The gap of an oxide of Zn, Cd, In or tetravalent Sn in r²SCAN is often half the real one."], "caution": "Some of these results are doubtful; see the notes after them.", "structure": {"cell": {"a": 8.851, "c": 10.459}, "sites": [["In", "18f", 0.0422, 0.267, 0.2066], ["Al", "3a", 0, 0, 0], ["Al", "3b", 0, 0, 0.5], ["O", "18f", 0.0246, 0.1979, 0.4031], ["O", "18f", 0.0265, 0.1829, 0.8877]], "relaxed_in": "r²SCAN", "starting_structure": "a calculated one from the Alexandria database"}, "values": {"host_band_gap_eV": 3.34, "stable_charges": null, "transition_levels": [{"charges": "-1/-2", "above_valence_band_eV": null, "below_conduction_band_eV": null}, {"charges": "-2/-3", "above_valence_band_eV": 2.17, "below_conduction_band_eV": 1.17, "kind": "hole localised at the defect"}], "formation_energy_with_fermi_level_at_valence_band_top_eV": {"+1": 4.48, "0": 5.63, "-1": null, "-2": 9.02, "-3": 11.18}, "formation_energy_with_fermi_level_in_mid_gap_eV": null, "growth_for_these_energies": {"favours_the_defect": "most", "chemical_potentials_from_elements_at_0_K_eV": {"In": -2.98}, "in_equilibrium_with": ["the phases into which the crystal would decompose, in its place", "O₂ gas at 1000 K and 1 bar", "solid In₂O₃ from the Materials Project"]}, "opposite_growth": {"chemical_potentials_from_elements_at_0_K_eV": {"In": -0.03}, "in_equilibrium_with": ["the phases into which the crystal would decompose, in its place", "solid In₂O₃ from the Materials Project", "solid InO from Alexandria"], "adds_to_formation_energy_eV": 2.95}, "unpaired_electrons": {"-2": 1, "-3": 0}, "capture_of_a_carrier": {"charge_before": -2, "captures": "electron", "zero_phonon_line_eV": 1.17, "relaxation_energy_eV": 1.06, "mean_phonon_energy_meV": 57, "huang_rhys_factor": 18.7, "classical_barrier_to_nonradiative_capture_eV": 0.0, "emission_peak_if_radiative_eV": null, "emission_width_at_300_K_eV": null}}, "ground_state": {"method": "r²SCAN", "program": "our DFT code", "energy_above_hull_meV_per_atom": 25, "magnetic_order": "none"}, "notes_on_the_results": {"notes": ["Aligned by the mean electrostatic potential, HSE06's valence-band top lies 0.76 eV below r²SCAN's, and its conduction-band bottom 0.20 eV above r²SCAN's, whose gap is 2.38 eV with the supercell's settings. Unless it is said below, a deep level stays put while those edges move, so its depth changes by that edge's shift.", "The level (−1/−2) isn't given: a further hole may well be held like the one before it, but this method can't show how deeply. At the level (−2/−3) the hole is localised on a single O (one with 1 Al and 2 In neighbours). Its energy is taken from the orbital that it empties, in the distorted cell with that orbital filled, since r²SCAN would spread it out, and moves with the valence-band top from r²SCAN to HSE06.", "At a charge of −3, its 6 nearest O (at first 2.13 to 2.26 Å away) move by 0.1 to 0.3 Å outwards. At a charge of 0, with one unpaired electron and 86% of the atoms' spin on two O, one O atom nearby moves 1.4 Å, and then has 1 O at 1.35 Å. At a charge of +1, one O atom nearby moves 2.3 Å, into the empty site, and then has 2 O at 1.47 to 1.50 Å. At a charge of −2 the defect has the localised hole. 75% of its orbital is on one O, with 13% in all on two more O nearby. The first O's bond to Al, of 1.83 Å, lengthens by 0.07 Å, and its 2 bonds to In, of 2.09 Å, lengthen by 0.10 Å.", "These energies put the crystal 25 meV per atom above its competing phases of other formulas, which is within the functional's error, so it is taken as level with them, which narrows the chemical potentials' range or fixes them.", "At a charge of −2 the defect can capture an electron from the conduction-band bottom, which frees 1.17 eV. The atoms then move, by 2.6 amu^½ Å in mass-weighted distance, and give 1.06 eV to phonons, so the emission peaks at 0.11 eV. Of that relaxation, 0.38 eV is the correction for the cell's size, mostly for the ions' polarisation beyond it. The motion and its forces are only those within the cell. By the forces that set off that motion, the phonons' mean energy is 57 meV, and so the Huang–Rhys factor is 19. That makes the band 0.58 eV wide at half its height in the cold, and 0.64 eV at 300 K. The two states' parabolas cross 0.00 eV up, which is the classical barrier to capture without light. Any error in HSE06's gap passes into these energies. Stiff modes rule the phonons' mean energy, so the Huang–Rhys factor is a lower bound. By these energies so much of what the capture frees goes to phonons that it would hardly give light, so its peak and width are only for information. In our tests in GaN, this method's emission peaks were 0.15 to 0.9 eV too low.", "These further numbers aren't settled. States at a charge of +2 and −1 aren't counted, since this method can't put a further, loosely held hole on the same footing as the trapped first one. If they are counted, then by r²SCAN's own states, at +3, +2, +1, 0, −1, −2 and −3, without the trapped one, (+2/+1) lies 0.78 eV above the valence-band top, the metastable (−1/−2) lies 1.63 eV below the conduction-band bottom and (0/−2) lies 1.55 eV below the conduction-band bottom.", "By this method a hole also traps itself in the perfect crystal, by 0.36 eV, so no more than the rest of its depth binds it to the defect. Whether a charge more positive than −1 is stable isn't known, since that turns on an energy that this method can't give.", "These numbers aren't settled, and are only for information. The charges that came out stable are +1, 0, −2 and −3. With the Fermi level at the valence-band top, the formation energy came out at 8.77 eV or less at a charge of −1. A bound isn't a run's energy, but that of the next charge with a weakly bound carrier added. Counted from the valence-band top, the runs put the level (+1/0) at 1.15 eV and the level (0/−2) at 1.69 eV. In mid-gap the formation energy came out at 5.63 eV.", "The size correction reaches 2.5 eV, so the energy at a charge of −3 is less sure. Only the nearest neighbours are listed, so longer bonds may be left out. HSE06 often makes so wide a gap too narrow, by a few tenths of an eV or, in the widest, by over 2 eV, so levels may lie further from one edge or both than is given, and one just inside the true gap may be missed. The edges' error also passes into the formation energies of charged states, and of those with a shallow or localised carrier."]}, "run_times": {"this_property": ["Our DFT code, r²SCAN single point (20 atoms, 54 k-points): 8 s on 4 vCPUs (AMD EPYC).", "Our DFT code, HSE06 single point with band energies (20 atoms, 54 k-points, bands at 2 k-points): 81 s on 16 vCPUs (AMD EPYC).", "Our DFT code, r²SCAN single point with band energies (20 atoms, 81 k-points, bands at 4 k-points): 9 s on 4 vCPUs (AMD EPYC).", "Our DFT code, r²SCAN DFPT Γ-point phonons, permittivity and Born charges with their ground state (20 atoms, 81 k-points, further k-points of its own for the field's response): 68 s on 16 vCPUs (AMD EPYC).", "pydefect, finite-size charge corrections, 83 runs: 2 to 4 s each on 4 vCPUs (AMD EPYC), summing to 3.0 min.", "Its runs, timed or not, include those on the perfect crystal, and any on an element, but not those behind its hull of competing phases."]}}